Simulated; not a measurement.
{"formula": "La3Pd3Te4", "space_group": "I-43d", "property": "plasma frequency and Fermi velocity", "method": {"name": "r²SCAN+rVV10", "program": "The DFT code and BoltzTraP2 26.3.1", "known_error": "In our tests on 28 metals, its plasma frequencies missed the measured ones by 13% in the median and were mostly too high, most of all in the magnets Fe and FeSn, at 1.7 and 2.6 times the measured."}, "notes": ["BoltzTraP2 interpolated the bands from 29 irreducible k-points. The sums over the Fermi surface are at 300 K, without spin–orbit coupling. The plasma frequency is Drude's, unscreened. All electrons are taken to have one mean free path λ, which isn't calculated. Correlations that make electrons heavier are left out."], "structure": {"cell": {"a": 10.037}, "sites": [["La", "12a", 0.375, 0, 0.25], ["Pd", "12b", 0.875, 0, 0.25], ["Te", "16c", 0.0817, 0.0817, 0.0817]], "relaxed_in": "r²SCAN+rVV10", "starting_structure": "a calculated one from the Alexandria database"}, "values": {"plasma_frequency_eV": 1.67, "rms_fermi_velocity_1e5_m_per_s": 1.83, "resistivity_times_mean_free_path_1e-16_ohm_m2": 34.4}, "ground_state": {"method": "r²SCAN+rVV10", "program": "dft", "energy_above_hull_meV_per_atom": 5, "magnetic_order": "none"}, "notes_on_the_results": {"notes": ["On their own k-mesh, these sums have 0.80 states per eV and atom at the Fermi level."]}, "run_times": {"this_property": ["r²SCAN+rVV10 single point with band energies, 3 runs (20 atoms, 5×5×5 k-mesh): from 11 s (bands at 16 k-points) to 2.1 min (bands at 320 k-points) on 16 vCPUs (AMD EPYC), summing to 2.7 min.", "BoltzTraP2, band interpolation and Boltzmann transport, 2 runs (20 atoms, 6 bands): 4 s (16 irreducible k-points) and 4 s (29 irreducible k-points) on 4 vCPUs (AMD EPYC).", "Together these used 43 vCPU-minutes."]}}